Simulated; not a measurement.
{"formula": "CuMnTe4", "space_group": "P2/m", "property": "surface energy and work function", "of": {"face": "(0 0 1)", "terminations": ["half a plane of Te, with Cu at 1.08 Å beneath it as cut", "half a plane of Te, with Te at 1.52 Å and Mn at 2.47 Å beneath it as cut"]}, "method": {"name": "r²SCAN+rVV10 on a slab", "program": "dft", "known_error": "In our r²SCAN tests on four faces of Fe and Ni, work functions were 0.25 to 1.0 eV too low, and Fe's mean surface energy matched measurement; other magnets' are untested."}, "notes": ["The slab was started in the crystal's magnetic order, and no other was tried at the face.", "The surface stress is rough: in our test on one face of a metal, it went from 0.8 to 1.9 N/m with the mesh and the thickness.", "The moments are sizes, for each element's outermost atoms, however deep those lie. Each is within a sphere whose radius is about 0.4 of its atom's shortest bond, so a change in that bond at the face changes the value by that alone.", "The cut leaves half of one plane on each side, and a face that ends in a whole plane can have very different values.", "The cut breaks 9.1 Cu–Te (2.57 to 3.09 Å) and 2.3 Mn–Te (2.73 Å) bonds per nm², for the two new faces together.", "The slab's two sides differ, so its energy and stress are their means, and any pair of numbers is in the order of the terminations.", "The slab is bare and stoichiometric. A learned potential (PET-OMat) chose its cut and starting positions, from which r²SCAN+rVV10 relaxed it, with its middle held. A reconstruction may have been missed, and no other thickness was tried.", "The values leave out spin–orbit coupling.", "The remaining notes are on the crystal's structure and ground state.", "r²SCAN+rVV10 can give a metal moments that are too large, or that the real one lacks, and can choose the wrong order."], "caution": "The crystal's structure or ground state is in some doubt; see the notes after the results.", "structure": {"cell": {"a": 5.572, "b": 3.956, "c": 7.104, "beta": 91.07}, "sites": [["Cu", "1a", 0, 0, 0], ["Mn", "1f", 0, 0.5, 0.5], ["Te", "2m", 0.3053, 0, 0.3672], ["Te", "2n", 0.2185, 0.5, 0.8475]], "relaxed_in": "r²SCAN+rVV10", "starting_structure": "a calculated one from the Alexandria database", "slab": {"atoms": 24, "thickness_A": 14.2, "surface_cell": {"a": 5.57, "b": 7.91, "gamma": 90.0}}}, "values": {"mean_surface_energy_J_per_m2": 0.56, "work_function_eV": [5.03, 4.93], "mean_tensile_surface_stress_averaged_over_directions_N_per_m": 0.2, "outer_atoms_move_out_from_slab_middle_A": [{"Te": -0.06}, {"Te": -0.12}], "moment_within_spheres_of_topmost_atoms_μB": [{"Mn": 3.88}, {"Mn": {"least": 3.52, "greatest": 4.07}}], "their_moment_within_spheres_in_the_crystal_μB": [{"Mn": 3.91}, {"Mn": 3.91}]}, "ground_state": {"method": "r²SCAN+rVV10", "program": "dft", "energy_above_hull_meV_per_atom": 38, "magnetic_order": "ferromagnetic", "kind_of_order_is_decided_in_this_method": false}, "notes_on_the_results": {"notes": ["Another cut of this face gives 0.47 J/m², as the mean of its two sides.", "Another cut of this face gives 0.48 J/m².", "The remaining notes are on the crystal's structure and ground state.", "Another structure of this formula, one built by analogy with a form of CuMnSe₄, in space group P2_1/c, lies 17 meV per atom below the crystal.", "The magnetic order is undecided, since the lowest states are too close to rank with confidence."]}, "run_times": {"this_property": ["The learned potential PET-OMat, first guess at the structure, which DFT may not use (6 atoms): 9 s on 4 vCPUs (AMD EPYC).", "The learned potential PET-OMat, screening and relaxations of candidate slabs, 3 runs (at most 96 atoms): from 55 s (1 face) to 4.8 min (13 faces) on 16 vCPUs (AMD EPYC), summing to 7.3 min.", "r²SCAN+rVV10 relaxation in a fixed cell, 6 runs (spin-polarised, cell with vacuum): from 31 s (12 atoms, 70 k-points, 6 steps) to 3.9 min (36 atoms, 25 k-points, 7 steps) on 16 vCPUs, summing to 15 min.", "r²SCAN+rVV10 single point, 12 runs (spin-polarised): from 25 s (6 atoms, 1,400 k-points) to 6.6 min (36 atoms, 49 k-points, cell with vacuum) on 16 vCPUs, summing to 23 min.", "Together these used 12 vCPU-hours.", "These runs were for 6 cuts of its faces together."]}}